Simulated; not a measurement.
{"formula": "YCu2Sn2", "space_group": "C2/m", "property": "Bader charges", "method": {"name": "r²SCAN, with Bader's analysis of the density", "program": "our DFT code", "known_error": "In our tests on over 100 crystals, our DFT code's and VASP's mean charges of an element differed by 0.01 e in the median, and by about 0.3 e at most, in perchlorates, where our DFT code's match a calculation with all the electrons."}, "notes": ["A Bader charge is not an oxidation state: in a salt it's usually smaller, and in an alloy it also counts how the atoms share the space.", "Our own script averages the atoms' charges, and gives any maximum of the density on a bond between two like atoms of a non-metal or metalloid to those atoms.", "Electrons between the atoms, as in an electride, count as an atom's unless the density has a maximum there.", "The values leave out spin–orbit coupling.", "The remaining notes are on the crystal's structure and ground state.", "r²SCAN puts grey tin, the reference for Sn, about 0.1 eV per atom too far below white tin, the metal (against the real difference in Mehl et al., arXiv:2010.07168). So a metal's formation energy can be about 0.1 eV too high for each Sn atom, as our fit to measured intermetallics also finds, with a wide scatter. That changes its energy above the hull only where elemental Sn is a competing phase."], "structure": {"cell": {"a": 11.032, "b": 4.177, "c": 4.663, "beta": 109.27}, "sites": [["Y", "2a", 0, 0, 0], ["Cu", "4i", 0.2598, 0, 0.8576], ["Sn", "4i", 0.3636, 0, 0.4368]], "relaxed_in": "r²SCAN", "starting_structure": "a calculated one from the Alexandria database"}, "values": {"mean_charges_e": {"Y": 1.7, "Cu": -0.47, "Sn": -0.38}, "mean_basin_volumes_Å3": {"Y": 17.5, "Cu": 16.1, "Sn": 25.9}}, "ground_state": {"method": "r²SCAN", "program": "our DFT code", "energy_above_hull_meV_per_atom": 26, "magnetic_order": "none"}, "run_times": {"this_property": ["Our DFT code, r²SCAN single point with Bader charges (5 atoms, 864 k-points): 68 s on 4 vCPUs (Intel Xeon)."]}}